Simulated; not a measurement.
{"material": "HfGe on diamond(001)", "family": "contacts to diamond", "design": {"semiconductor": "diamond", "face": "(001)", "contact": "HfGe", "termination": null}, "name": "HfGe on diamond(001)", "semiconductor": "diamond", "semiconductor_face": "(001)", "contact": "HfGe", "contact_structure": "FeB type", "contact_space_group": "Pnma", "spin": "none, so any magnetic order is left out", "terminating_element": null, "segregated_element": null, "method": "Periodic cells of alternating semiconductor and contact, each with two interfaces and its own orientation of the contact, which takes the strain. The learned potential PET-MAD chose each cell's endings and arrangement. Our DFT code then relaxed all but the semiconductor's middle in r²SCAN (PAW, 480 eV). A barrier joins r²SCAN's Fermi level to the bulk's HSE06 band edges through the electrostatic potential in that middle, with spin–orbit coupling in the valence edge. It and the interface energy are means of the cell's two interfaces. The interface energy is against the bulk semiconductor and the strained contact, whose strain energy is the learned potential's, at the chemical potentials given, which are in the middle of any range that is left free, and against the pure element for any added atoms. That with no reservoir has each cell at the potentials that favour it least, of those that the two crystals allow. A relaxation has settled once its forces are under 0.12 eV/Å and the next step promises under 0.03 eV, or once they are under 0.35 eV/Å and two steps have gained under 0.03 eV.", "check_against_measurements": {"summary": "This method failed its comparison with measurements on such contacts. Against published hole barriers of 38 contacts on bare or terminated diamond, it was 0.62 eV off (root mean square), and 0.31 eV too high on average. The difference between two contacts or terminations was 0.66 eV off, which ties with the 0.67 eV of predicting none. Compounds and interface energies are unchecked. That comparison came before terminated faces were made to keep their order, and a rerun of most of those cases was no better. The calculated gap is 5.30 eV, against a measured 5.47 (as quoted by Baumann and Nemanich, Journal of Applied Physics 83, 2072, 1998). So these values are this method's, and aren't known to be a real contact's.", "properties": {}}, "notes": ["with one cell, the barrier is that of the arrangement found, and another search could give a different one", "every interface is clean and at 0 K; the search lets the outer 3 to 4 Å of each crystal mix, which for a reactive metal can take up most or all of the contact, as that may be only 11 Å thick", "the search is short and can miss the lowest arrangement, and the barriers have no image lowering or band bending", "the k-mesh is shifted to leave out the zone's centre, so states at a band's very edge aren't sampled; a negative barrier means that the Fermi level lies in the band, and its size is rough", "VASP supplied the band edges' small steps from the k-mesh to the true extrema, and the spin–orbit shift"], "electron_barrier_eV": 3.64, "hole_barrier_eV": 1.65, "hse06_band_gap_eV": 5.3, "interface_energy_J_per_m2": 2.57, "interface_energy_with_no_reservoir_J_per_m2": 3.15, "values_are": "means over the cells", "cells_without_a_result": 0, "barrier_standard_error_eV": 0.14, "barrier_standard_error_is": "from the 0.14 eV by which such a contact's cells usually scatter", "chemical_potentials_against_the_elements_eV": {"C": 0.0, "Hf": -0.69, "Ge": -0.69}, "cells": [{"contact_face": "(100)", "contact_strains_percent": [-3.4, -5.6], "area_angstrom2": 38.0, "formula": "C132Ge12Hf16", "electron_barrier_eV": 3.64, "hole_barrier_eV": 1.65, "interface_energy_J_per_m2": 2.57, "k_mesh": [6, 4, 1], "largest_force_eV_per_angstrom": 0.224, "relaxation_settled": true, "thickest_mixed_layer_angstrom": 0.0, "contact_atoms": 28, "contact_atoms_over_3.6_angstrom_from_the_semiconductors": 16, "structure_from_the_learned_potential": {"lattice_angstrom": [[5.035, 0.0, 0.0], [0.0, 7.553, 0.0], [2.335, -1.895, 32.872]], "species": ["Ge", "Ge", "Ge", "Ge", "Hf", "Hf", "Hf", "Hf", "C", "C", "C", "C", "C", "C", "C", "C", "C", "C", "C", "C", "C", "C", "C", "C", "C", "C", "C", "C", "C", "C", "C", "C", "C", "C", "C", "C", "C", "C", "C", "C", "C", "C", "C", "C", "C", "C", "C", "C", "C", "C", "C", "C", "C", "C", "C", "C", "C", "C", "C", "C", "C", "C", "C", "C", "C", "C", "C", "C", "C", "C", "C", "C", "C", "C", "C", "C", "C", "C", "C", "C", "C", "C", "C", "C", "C", "C", "C", "C", "C", "C", "C", "C", "C", "C", "C", "C", "C", "C", "C", "C", "C", "C", "C", "C", "C", "C", "C", "C", "C", "C", "C", "C", "C", "C", "C", "C", "C", "C", "C", "C", "C", "C", "C", "C", "C", "C", "C", "C", "C", "C", "C", "C", "C", "C", "C", "C", "C", "C", "C", "C", "Hf", "Hf", "Hf", "Hf", "Ge", "Ge", "Ge", "Ge", "Hf", "Hf", "Hf", "Hf", "Ge", "Ge", "Ge", "Ge", "Hf", "Hf", "Hf", "Hf"], "cartesian_positions_angstrom": [[0.297, 1.849, -13.488], [0.305, 5.7, -13.472], [3.632, 3.774, -13.164], [3.605, 7.545, -12.838], [1.268, 3.769, -11.8], [1.222, 7.56, -11.58], [3.769, 2.101, -11.073], [3.77, 5.446, -11.071], [5.022, 3.772, -9.925], [2.527, 3.774, -9.915], [2.48, 6.751, -9.684], [0.017, 0.798, -9.683], [2.484, 0.794, -9.684], [0.021, 6.75, -9.683], [1.253, 3.774, -9.047], [3.775, 3.775, -9.031], [3.769, 1.155, -8.871], [3.769, 6.392, -8.872], [1.251, 6.385, -8.853], [1.252, 1.162, -8.857], [1.265, 2.492, -8.081], [1.266, 5.051, -8.08], [3.782, 5.056, -8.05], [3.787, 2.493, -8.056], [3.773, 7.55, -7.886], [1.257, 7.553, -7.87], [2.522, 5.036, -7.158], [5.043, 2.507, -7.16], [2.526, 2.513, -7.163], [0.008, 5.038, -7.163], [2.516, 7.548, -7.039], [5.033, -0.003, -7.037], [2.528, 3.772, -6.261], [5.05, 3.773, -6.268], [2.519, 1.267, -6.214], [0.004, 6.273, -6.21], [2.524, 6.281, -6.207], [5.036, 1.271, -6.205], [1.269, 3.776, -5.359], [3.792, 3.773, -5.361], [3.782, 6.276, -5.325], [1.262, 1.276, -5.33], [3.774, 1.271, -5.33], [1.262, 6.282, -5.324], [3.777, 2.516, -4.452], [1.258, 5.03, -4.451], [1.258, 2.523, -4.452], [3.777, 5.027, -4.45], [1.261, 7.559, -4.446], [3.775, 7.552, -4.446], [2.518, 0.0, -3.561], [2.518, 2.518, -3.561], [2.518, 5.036, -3.561], [0.0, 0.0, -3.561], [0.0, 2.518, -3.561], [0.0, 5.036, -3.561], [2.518, 1.259, -2.67], [2.518, 3.777, -2.67], [2.518, 6.294, -2.67], [0.0, 1.259, -2.67], [0.0, 3.777, -2.67], [5.036, 6.294, -2.67], [3.777, 6.294, -1.78], [3.777, 1.259, -1.78], [3.777, 3.777, -1.78], [1.259, 6.294, -1.78], [1.259, 1.259, -1.78], [1.259, 3.777, -1.78], [3.777, 7.553, -0.89], [3.777, 2.518, -0.89], [3.777, 5.036, -0.89], [1.259, 7.553, -0.89], [1.259, 2.518, -0.89], [1.259, 5.036, -0.89], [0.0, 5.036, 0.0], [0.0, 0.0, 0.0], [0.0, 2.518, 0.0], [2.518, 5.036, 0.0], [2.518, 0.0, 0.0], [2.518, 2.518, 0.0], [0.0, 6.294, 0.89], [0.0, 1.259, 0.89], [0.0, 3.777, 0.89], [2.518, 6.294, 0.89], [2.518, 1.259, 0.89], [2.518, 3.777, 0.89], [1.259, 3.777, 1.78], [1.259, 6.294, 1.78], [1.259, 1.259, 1.78], [3.777, 3.777, 1.78], [3.777, 6.294, 1.78], [3.777, 1.259, 1.78], [1.259, 5.036, 2.67], [1.259, 7.553, 2.67], [1.259, 2.518, 2.67], [3.777, 5.036, 2.67], [3.777, 7.553, 2.67], [3.777, 2.518, 2.67], [2.518, 2.518, 3.561], [2.518, 5.036, 3.561], [2.518, 0.0, 3.561], [5.036, 2.518, 3.561], [5.036, 5.036, 3.561], [5.036, 0.0, 3.561], [2.523, 1.276, 4.432], [2.517, 6.276, 4.436], [0.013, 6.278, 4.437], [5.035, 1.275, 4.437], [5.031, 3.778, 4.467], [2.517, 3.777, 4.467], [3.781, 6.273, 5.308], [3.776, 1.275, 5.316], [1.266, 6.28, 5.325], [1.265, 1.275, 5.315], [1.256, 3.78, 5.371], [3.774, 3.776, 5.373], [1.259, 7.555, 6.148], [3.782, 7.547, 6.136], [3.77, 2.515, 6.27], [1.26, 5.039, 6.278], [3.772, 5.037, 6.268], [1.252, 2.518, 6.27], [0.002, -0.007, 6.976], [2.522, 7.553, 6.982], [2.508, 2.488, 7.158], [2.521, 5.062, 7.166], [5.03, 2.497, 7.186], [-0.007, 5.053, 7.184], [-0.001, 1.159, 7.957], [-0.005, 6.384, 7.96], [2.516, 1.153, 7.975], [2.512, 6.4, 7.977], [2.513, 3.772, 8.131], [5.026, 3.776, 8.151], [1.226, 6.752, 8.79], [1.231, 0.8, 8.792], [3.803, 6.751, 8.79], [3.804, 0.792, 8.787], [3.756, 3.775, 9.023], [1.262, 3.773, 9.029], [2.515, 5.443, 10.174], [2.518, 2.102, 10.174], [0.024, 7.544, 10.687], [5.016, 3.778, 10.912], [2.681, 7.552, 11.941], [2.652, 3.767, 12.269], [0.948, 1.84, 12.576], [0.959, 5.697, 12.593], [3.639, 1.818, 13.736], [3.636, 5.724, 13.719], [1.125, 7.559, 14.601], [1.087, 3.75, 14.602], [3.494, 7.54, 15.722], [3.492, 3.773, 15.661], [0.096, 1.874, 16.313], [0.097, 5.657, 16.25], [2.501, 1.895, 17.375], [2.463, 5.641, 17.38], [4.987, 7.476, 18.249], [4.983, 3.829, 18.236]]}, "structure_relaxed_in_r2scan": {"lattice_angstrom": [[5.035, 0.0, 0.0], [0.0, 7.553, 0.0], [2.333, -1.885, 32.995]], "species": ["Ge", "Ge", "Ge", "Ge", "Hf", "Hf", "Hf", "Hf", "C", "C", "C", "C", "C", "C", "C", "C", "C", "C", "C", "C", "C", "C", "C", "C", "C", "C", "C", "C", "C", "C", "C", "C", "C", "C", "C", "C", "C", "C", "C", "C", "C", "C", "C", "C", "C", "C", "C", "C", "C", "C", "C", "C", "C", "C", "C", "C", "C", "C", "C", "C", "C", "C", "C", "C", "C", "C", "C", "C", "C", "C", "C", "C", "C", "C", "C", "C", "C", "C", "C", "C", "C", "C", "C", "C", "C", "C", "C", "C", "C", "C", "C", "C", "C", "C", "C", "C", "C", "C", "C", "C", "C", "C", "C", "C", "C", "C", "C", "C", "C", "C", "C", "C", "C", "C", "C", "C", "C", "C", "C", "C", "C", "C", "C", "C", "C", "C", "C", "C", "C", "C", "C", "C", "C", "C", "C", "C", "C", "C", "C", "C", "Hf", "Hf", "Hf", "Hf", "Ge", "Ge", "Ge", "Ge", "Hf", "Hf", "Hf", "Hf", "Ge", "Ge", "Ge", "Ge", "Hf", "Hf", "Hf", "Hf"], "cartesian_positions_angstrom": [[0.364, 1.868, -13.479], [0.366, 5.684, -13.477], [3.655, 3.776, -13.153], [3.658, 7.55, -12.915], [1.26, 3.774, -11.763], [1.224, 7.555, -11.591], [3.792, 2.096, -11.068], [3.791, 5.453, -11.066], [5.019, 3.775, -9.912], [2.538, 3.775, -9.916], [2.49, 6.75, -9.701], [0.026, 0.8, -9.689], [2.49, 0.799, -9.699], [0.025, 6.75, -9.69], [1.262, 3.774, -9.045], [3.778, 3.774, -9.002], [3.778, 1.151, -8.865], [3.777, 6.397, -8.864], [1.26, 6.388, -8.867], [1.26, 1.164, -8.864], [1.26, 2.502, -8.094], [1.26, 5.05, -8.098], [3.775, 5.053, -8.062], [3.774, 2.494, -8.06], [3.775, 7.551, -7.886], [1.259, 7.551, -7.882], [2.511, 5.041, -7.168], [5.041, 2.511, -7.167], [2.511, 2.514, -7.165], [0.005, 5.04, -7.169], [2.516, 7.549, -7.041], [5.036, -0.002, -7.042], [2.514, 3.779, -6.268], [5.039, 3.776, -6.27], [2.516, 1.272, -6.215], [-0.0, 6.278, -6.21], [2.518, 6.276, -6.208], [5.036, 1.272, -6.211], [1.259, 3.776, -5.358], [3.777, 3.774, -5.363], [3.777, 6.278, -5.326], [1.26, 1.276, -5.329], [3.774, 1.274, -5.33], [1.258, 6.276, -5.326], [3.777, 2.521, -4.45], [1.258, 5.03, -4.447], [1.258, 2.522, -4.448], [3.777, 5.028, -4.45], [1.259, 7.553, -4.45], [3.777, 7.554, -4.448], [2.518, 0.0, -3.561], [2.518, 2.518, -3.561], [2.518, 5.036, -3.561], [0.0, 0.0, -3.561], [0.0, 2.518, -3.561], [0.0, 5.036, -3.561], [2.518, 1.259, -2.67], [2.518, 3.777, -2.67], [2.518, 6.294, -2.67], [0.0, 1.259, -2.67], [0.0, 3.777, -2.67], [5.036, 6.294, -2.67], [3.777, 6.294, -1.78], [3.777, 1.259, -1.78], [3.777, 3.777, -1.78], [1.259, 6.294, -1.78], [1.259, 1.259, -1.78], [1.259, 3.777, -1.78], [3.777, 7.553, -0.89], [3.777, 2.518, -0.89], [3.777, 5.036, -0.89], [1.259, 7.553, -0.89], [1.259, 2.518, -0.89], [1.259, 5.036, -0.89], [0.0, 5.036, 0.0], [0.0, 0.0, 0.0], [0.0, 2.518, 0.0], [2.518, 5.036, 0.0], [2.518, 0.0, 0.0], [2.518, 2.518, 0.0], [0.0, 6.294, 0.89], [0.0, 1.259, 0.89], [0.0, 3.777, 0.89], [2.518, 6.294, 0.89], [2.518, 1.259, 0.89], [2.518, 3.777, 0.89], [1.259, 3.777, 1.78], [1.259, 6.294, 1.78], [1.259, 1.259, 1.78], [3.777, 3.777, 1.78], [3.777, 6.294, 1.78], [3.777, 1.259, 1.78], [1.259, 5.036, 2.67], [1.259, 7.553, 2.67], [1.259, 2.518, 2.67], [3.777, 5.036, 2.67], [3.777, 7.553, 2.67], [3.777, 2.518, 2.67], [2.518, 2.518, 3.561], [2.518, 5.036, 3.561], [2.518, 0.0, 3.561], [5.036, 2.518, 3.561], [5.036, 5.036, 3.561], [5.036, 0.0, 3.561], [2.518, 1.274, 4.444], [2.516, 6.279, 4.444], [0.001, 6.28, 4.437], [5.034, 1.273, 4.439], [5.034, 3.776, 4.469], [2.517, 3.777, 4.478], [3.78, 6.277, 5.322], [3.778, 1.274, 5.326], [1.255, 6.28, 5.326], [1.256, 1.274, 5.323], [1.252, 3.778, 5.38], [3.781, 3.775, 5.381], [1.257, 7.555, 6.156], [3.778, 7.551, 6.152], [3.783, 2.513, 6.28], [1.252, 5.04, 6.28], [3.781, 5.04, 6.277], [1.25, 2.514, 6.278], [-0.003, -0.0, 6.996], [2.52, 7.553, 6.997], [2.516, 2.496, 7.171], [2.518, 5.058, 7.171], [5.035, 2.501, 7.208], [-0.003, 5.051, 7.206], [-0.002, 1.166, 7.979], [-0.004, 6.387, 7.978], [2.517, 1.152, 7.976], [2.517, 6.401, 7.976], [2.514, 3.777, 8.111], [5.034, 3.776, 8.154], [1.232, 6.751, 8.799], [1.233, 0.801, 8.8], [3.803, 6.754, 8.811], [3.803, 0.802, 8.811], [3.756, 3.776, 9.024], [1.275, 3.777, 9.023], [2.502, 5.455, 10.178], [2.502, 2.099, 10.176], [0.034, 7.55, 10.701], [5.034, 3.778, 10.872], [2.636, 7.555, 12.025], [2.639, 3.776, 12.262], [0.892, 1.868, 12.587], [0.894, 5.684, 12.589], [3.594, 1.848, 13.847], [3.588, 5.707, 13.836], [1.101, 7.555, 14.568], [1.077, 3.775, 14.585], [3.455, 7.551, 15.806], [3.455, 3.781, 15.774], [0.135, 1.885, 16.33], [0.136, 5.669, 16.298], [2.513, 1.892, 17.519], [2.49, 5.665, 17.536], [5.038, 7.513, 18.267], [5.032, 3.818, 18.257]]}}], "notes_on_the_results": {"notes": ["the search could add or remove atoms at the chemical potentials given, as if from a reservoir, and the interface energy includes what that gained; had the two crystals been their only source, with pure elements left over, the same cells would give 3.15 J/m², or less if those elements reacted in turn"]}, "run_times": ["structure search with the learned potential PET-MAD, 2 runs (152 to 160 atoms): 846 to 1,106 s each on 16 vCPUs (AMD EPYC).", "r²SCAN relaxation in our DFT code (160 atoms): 369 s on 16 vCPUs (AMD EPYC).", "r²SCAN single point in our DFT code (160 atoms): 542 s on 16 vCPUs (AMD EPYC)."]}